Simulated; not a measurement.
{"formula": "Sr3Mg2Cu2P4", "space_group": "P-3m1", "property": "phonon spectrum", "method": {"name": "harmonic phonons by finite displacements in r²SCAN", "program": "The DFT code for the forces and phonopy 4.13 for the interpolation, with our own scripts for the force constants and sums", "known_error": "In our tests of r²SCAN on insulators without moments, the highest optical frequency at Γ, without any longitudinal shift, was typically 1.3% from the measured one (91 crystals) and the entropy at 298 K 1.2% (62), with nine in ten within about 6 and 4%, but one soft polar mode was 30% too low."}, "notes": ["The force constants are from frozen waves at 4 distinct wavevectors, on a superlattice that is at least 8 Å across.", "The LO–TO splitting is from Born charges and ε∞ found by perturbation theory with r²SCAN.", "The optical frequencies at Γ are without the shift of the longitudinal modes.", "On a superlattice under 10 Å across the displacements may be off by 5% or more, since it has few of the long waves on which they rest.", "The sums over the modes are given whether or not the crystal survives to each temperature, and leave out anharmonicity and thermal expansion.", "An instability between the calculated wavevectors could be missed, as could a weak one to a uniform strain.", "The Debye temperature is that of a Debye spectrum with the same mean frequency, and can lie far from the usual one, which rests on the sound waves.", "The dispersion's lines are in the reciprocal axes of the conventional cell, and run from Γ up to the wave that doubles the primitive cell. A point with * is interpolated, which is least sure for the lowest branches, and can make a real mode imaginary. At ζ = 0 the longitudinal modes have their shift for that direction. On a superlattice under 10 Å across, a low mode with * can be off by half or more, as one was in our test of HfVGe."], "values": {"has_imaginary_modes": false, "highest_frequency_cm-1": 374, "optical_frequencies_at_gamma_cm-1": [65, 65, 71, 71, 99, 108, 112, 112, 117, 117, 132, 132, 151, 153, 171, 171, 183, 213, 230, 230, 233, 233, 234, 275, 292, 336, 336, 342, 342, 346], "highest_longitudinal_frequency_at_gamma_cm-1": 370, "frequencies_at_zone_boundary_cm-1": {"A": [34, 34, 37, 37, 52, 59, 93, 93, 96, 96, 126, 126, 126, 130, 130, 149, 163, 171, 171, 192, 230, 230, 233, 233, 240, 250, 275, 292, 336, 336, 342, 342, 370], "L": [93, 100, 101, 101, 105, 106, 108, 117, 118, 119, 126, 133, 141, 150, 151, 161, 182, 182, 188, 200, 226, 228, 236, 258, 259, 281, 286, 291, 315, 325, 340, 343, 355], "M": [94, 98, 101, 102, 105, 108, 110, 115, 115, 120, 126, 136, 141, 147, 153, 162, 181, 183, 188, 200, 226, 228, 236, 258, 259, 280, 289, 289, 315, 325, 340, 343, 355]}, "dispersion_cm-1": {"(ζ, 0, 0)": {"ζ = 0": [0, 0, 0, 65, 65, 71, 71, 99, 108, 112, 112, 117, 117, 132, 140, 151, 153, 171, 171, 183, 213, 230, 233, 233, 234, 253, 275, 292, 336, 342, 342, 346, 365], "ζ = 1/4*": [69, 75, 86, 87, 88, 93, 110, 114, 118, 118, 125, 127, 133, 139, 144, 149, 171, 183, 185, 190, 200, 223, 244, 247, 250, 264, 268, 280, 303, 331, 341, 354, 374], "ζ = 1/2": [94, 98, 101, 102, 105, 108, 110, 115, 115, 120, 126, 136, 141, 147, 153, 162, 181, 183, 188, 200, 226, 228, 236, 258, 259, 280, 289, 289, 315, 325, 340, 343, 355]}, "(ζ, ζ, 0)": {"ζ = 0": [0, 0, 0, 65, 65, 71, 71, 99, 108, 112, 112, 117, 117, 132, 140, 151, 153, 171, 171, 183, 213, 230, 233, 233, 234, 253, 275, 292, 336, 342, 342, 346, 365], "ζ = 1/3*": [99, 101, 101, 106, 109, 113, 113, 122, 122, 130, 135, 144, 144, 155, 155, 168, 179, 179, 201, 201, 221, 221, 243, 274, 274, 279, 279, 288, 288, 338, 338, 338, 352], "ζ = 1/2": [94, 98, 101, 102, 105, 108, 110, 115, 115, 120, 126, 136, 141, 147, 153, 162, 181, 183, 188, 200, 226, 228, 236, 258, 259, 280, 289, 289, 315, 325, 340, 343, 355]}, "(0, 0, ζ)": {"ζ = 0": [0, 0, 0, 65, 65, 71, 71, 99, 108, 112, 112, 117, 117, 132, 132, 151, 157, 171, 171, 200, 230, 230, 233, 233, 234, 253, 275, 292, 336, 336, 342, 342, 370], "ζ = 1/4*": [18, 18, 28, 52, 52, 81, 82, 82, 105, 105, 120, 122, 122, 131, 131, 150, 160, 171, 171, 196, 230, 230, 233, 233, 237, 252, 275, 292, 336, 336, 342, 342, 370], "ζ = 1/2": [34, 34, 37, 37, 52, 59, 93, 93, 96, 96, 126, 126, 126, 130, 130, 149, 163, 171, 171, 192, 230, 230, 233, 233, 240, 250, 275, 292, 336, 336, 342, 342, 370]}}, "density_of_states": {"bin_width_cm-1": 20, "percent_of_modes": [0, 0, 1, 2, 9, 13, 12, 10, 4, 7, 4, 6, 5, 7, 4, 3, 4, 6, 2]}, "mean_frequency_cm-1": 191, "mean_frequency_by_element_cm-1": {"Sr": 119, "Mg": 262, "Cu": 128, "P": 241}, "debye_temperature_of_the_mean_frequency_K": 367, "widest_gap_cm-1": 0, "zero_point_energy_meV_per_atom": 35.5, "vibrational_free_energy_meV_per_atom": {"50 K": 35, "100 K": 32, "200 K": 16, "298 K": -11, "600 K": -136, "1000 K": -360}, "vibrational_entropy_J_per_K_mol_atoms": {"50 K": 2.4, "100 K": 9.4, "200 K": 21.8, "298 K": 30.7, "600 K": 47.3, "1000 K": 59.9}, "isochoric_heat_capacity_J_per_K_mol_atoms": {"50 K": 6.0, "100 K": 14.3, "200 K": 21.0, "298 K": 23.0, "600 K": 24.4, "1000 K": 24.8}, "isochoric_specific_heat_at_298_K_J_per_g_K": 0.45, "mean_on_site_force_constant_N_per_m": {"Sr": 80, "Mg": 108, "Cu": 67, "P": 114}, "rms_displacement_along_one_axis_at_298_K_Å": {"Sr": 0.088, "Mg": 0.089, "Cu": 0.096, "P": 0.083}, "rms_displacement_along_one_axis_at_0_K_Å": {"Sr": 0.042, "Mg": 0.055, "Cu": 0.047, "P": 0.051}, "rms_displacement_by_axis_at_298_K_Å": {"Sr": {"c": 0.087, "perpendicular to c": 0.088}, "Mg": {"c": 0.089, "perpendicular to c": 0.089}, "Cu": {"c": 0.094, "perpendicular to c": 0.097}, "P": {"c": 0.089, "perpendicular to c": 0.079}}}, "structure": {"cell": {"a": 4.19, "c": 15.743}, "sites": [["Sr", "1a", 0, 0, 0], ["Sr", "2c", 0, 0, 0.2664], ["Mg", "2d", "1/3", "2/3", 0.4406], ["Cu", "2d", "1/3", "2/3", 0.8665], ["P", "2d", "1/3", "2/3", 0.1332], ["P", "2d", "1/3", "2/3", 0.6093]], "relaxed_in": "r²SCAN", "starting_structure": "a calculated one, made by putting other elements into a structure from the Materials Project or the Crystallography Open Database and relaxing it with the learned potential PET-OMat"}, "ground_state": {"method": "r²SCAN", "program": "dft", "energy_above_hull_meV_per_atom": 11, "magnetic_order": "none"}, "notes_on_the_results": {"notes": ["The zone's boundary is listed only where a wave doubles the cell. The softest mode there has 49% of its kinetic energy on Sr, 34% on Cu and 16% on P, and moves the atoms mostly perpendicular to c.", "The spectrum has no gap wider than 6 cm⁻¹.", "The remaining notes are on the crystal's structure and ground state.", "At its size, the gap in r²SCAN is typically 20 to 40% too narrow, by our tests, and can be under half the real one."]}, "run_times": {"this_property": ["r²SCAN single point (11 atoms, 288 k-points): 29 s on 4 vCPUs (AMD EPYC).", "r²SCAN single point, 42 runs: from 18 s (11 atoms, 288 k-points) to 61 s (22 atoms, 144 k-points) on 16 vCPUs, summing to 25 min.", "r²SCAN DFPT permittivity and Born charges with their ground state (11 atoms, 144 k-points, 576-point k-mesh for the density and further k-points of its own for the field's response): 68 s on 16 vCPUs (AMD EPYC).", "phonopy, phonon spectrum and thermal properties from given force constants (11 atoms): 3 s on 4 vCPUs (AMD EPYC).", "phonopy, phonon density of states from given force constants (11 atoms): 2 s on 4 vCPUs (AMD EPYC).", "phonopy, phonon dispersion from given force constants (11 atoms): 1 s on 4 vCPUs (AMD EPYC).", "Together these used 7.1 vCPU-hours."]}}